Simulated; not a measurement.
{"formula": "Mg4MnTe4S", "space_group": "I-4", "property": "effective masses", "method": {"name": "r²SCAN+rVV10 without spin–orbit coupling or phonons, as the bare bands' conductivity masses, averaged over each edge's carriers at 300 K", "program": "The DFT code and BoltzTraP2 26.3.1", "known_error": "We have no test on magnets or on bands as narrow as its holes', whose masses depend strongly on the functional, and whose real carriers often hop as small polarons."}, "notes": ["A carrier's mass is the harmonic mean over directions.", "The distance to the next band is the least at one k-point, among the states within 0.1 eV of the edge.", "Spin–orbit coupling on its heavy atoms can change the masses markedly.", "The moments are held in their order, which a real crystal may have lost at 300 K. Another order, even of nearly the same energy, can halve or double a heavy mass.", "The remaining notes are on the crystal's structure and ground state.", "Without a U, the gap in r²SCAN+rVV10 of a compound with moments on an open d shell can be several times too narrow.", "With spin–orbit coupling a gap in r²SCAN+rVV10 is usually too narrow, so it needn't be nearer the real one than the gap without.", "r²SCAN+rVV10 can choose the wrong magnetic order, or give one to a crystal that really has none."], "structure": {"cell": {"a": 9.867, "c": 6.258}, "sites": [["Mg", "8g", 0.0913, 0.3147, 0.4736], ["Mn", "2a", 0, 0, 0], ["Te", "8g", 0.0997, 0.7963, 0.7529], ["S", "2c", 0, 0.5, 0.25]], "relaxed_in": "r²SCAN+rVV10", "starting_structure": "a calculated one, made by putting other elements into a structure from the Materials Project or the Crystallography Open Database and relaxing it with the learned potential PET-OMat"}, "values": {"electron_mass_mₑ": 1.3, "electron_masses_by_direction_mₑ": {"in the ab plane": 1.3, "along c": 1.5}, "electron_density_of_states_mass_mₑ": 1.5, "effective_density_of_conduction_states_at_300_K_per_cm3": 4.5e+19, "distance_to_the_next_conduction_band_of_its_spin_eV": 0.0, "hole_mass_mₑ": 4.0, "hole_masses_by_direction_mₑ": {"in the ab plane": 5.8, "along c": 2.5}, "hole_density_of_states_mass_mₑ": 7.8, "effective_density_of_valence_states_at_300_K_per_cm3": 5.5e+20, "distance_to_the_next_valence_band_of_its_spin_eV": 0.0}, "ground_state": {"method": "r²SCAN+rVV10", "program": "dft", "energy_above_hull_meV_per_atom": 36, "magnetic_order": "antiferromagnetic"}, "notes_on_the_results": {"notes": ["The magnetic cell is twice as large as the crystal's primitive cell. That folds the bands, so the next band can be the same one, brought from another wavevector."]}, "run_times": {"this_property": ["r²SCAN+rVV10 single point with band energies, 7 runs (20 atoms, 80 k-points, spin-polarised): from 29 s (bands at 2 k-points) to 8.0 min (bands at 320 k-points) on 16 vCPUs, summing to 19 min.", "BoltzTraP2, band interpolation and Boltzmann transport (20 atoms, 20 bands, 407 irreducible k-points): 9 s on 4 vCPUs (AMD EPYC).", "Together these used 5.1 vCPU-hours."]}}